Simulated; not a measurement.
{"formula": "Pr2NiCoO6", "space_group": "R-3", "property": "orbital make-up of the electronic states", "method": {"name": "r²SCAN+U (U = 2.4 eV on Ni and 2.3 eV on Co), with Löwdin's projections of the states", "program": "our DFT code", "known_error": "In our tests on eleven compounds of Cr to Ni, VASP's U, which acts on other orbitals than our DFT code's, gave the d states 1 to 9 points more of the valence edge, in one made the lowest empty state another band's, and moved the d states' centre up by up to 0.4 eV and the anion's p down by up to 0.6 in the five where those were compared, while another choice of orbitals often changes a share by 10 to 60% of itself."}, "notes": ["Our DFT code projects the states on free atoms' orbitals, made orthogonal by Löwdin's method, and our own script averages over energy, so counts and shares are approximate.", "A shell's centre is the mean energy of the middle 80% of its filled states, over all its element's atoms, and its marks are the means around their 10% and 90% points. Its count includes its share of the bonds, so a formally empty shell has one too.", "What a shell has below the lowest energy that is counted, as in the 2s bands of N, O and F, is left out, so its count can be short.", "Energies are from the valence-band top, and states are counted down to −12 eV. A shell may have gaps between its marks, so its centre is a mean and needn't be a level. Weight in a distant band can pull a mark far out, and the centre too.", "The U lowers the filled states of the shell that it acts on and raises the empty ones, so these figures depend on its size.", "The shares of the highest filled and the lowest empty state are means over any states that are degenerate with them. Those within 0.3 eV can differ, since a flatter band nearby can outweigh that state.", "The rest of the states lies in shells that aren't named, such as most elements' outer s, or in no orbital, as between the atoms. Most metals' empty p shells aren't projected on, so their neighbours' counts and shares take in part of that weight.", "The d shell of Pr is wide enough to take in part of the neighbours' states, so its weight in the filled states can be too high.", "The remaining notes are on the crystal's structure and ground state.", "Pr is calculated as trivalent, with its 4f electrons held in the core, so their moment and levels are left out. Its PAW file is pslibrary's, regenerated with an added f projector that was set by agreement with VASP.", "Pr's filled 4f level can really lie above the anions' bands, and narrow the gap greatly.", "In our tests on oxides, the gap in r²SCAN with a U missed measured ones by 0.5 eV on average, and was about as often too wide as too narrow.", "r²SCAN+U can choose the wrong magnetic order, or give one to a crystal that really has none."], "caution": "The crystal's structure or ground state is in some doubt; see the notes after the results.", "values": {"filled_shells": {"Pr 5d": {"electrons_per_atom": 1.2, "centre_eV": -3.27, "lower_mark_eV": -5.6, "upper_mark_eV": -1.3}, "Ni 3d": {"electrons_per_atom": 8.1, "centre_eV": -3.25, "lower_mark_eV": -5.7, "upper_mark_eV": -1.1}, "Co 3d": {"electrons_per_atom": 6.9, "centre_eV": -3.99, "lower_mark_eV": -6.2, "upper_mark_eV": -1.1}, "O 2p": {"electrons_per_atom": 5.0, "centre_eV": -2.95, "lower_mark_eV": -5.6, "upper_mark_eV": -1.1}}, "shares_within_0.3_eV_of_the_valence_band_top_percent": {"O 2p": 73, "Ni 3d": 21, "Co 3d": 2, "Pr 5d": 1, "the rest": 3}, "shares_within_0.3_eV_of_the_conduction_band_bottom_percent": {"O 2p": 48, "Co 3d": 39, "Ni 3d": 2, "Pr 5d": 1, "the rest": 9}, "shares_of_the_highest_filled_state_percent": {"O 2p": 74, "Ni 3d": 23, "Pr 5d": 1, "the rest": 2}, "shares_of_the_lowest_empty_state_percent": {"O 2p": 45, "Co 3d": 40, "Ni 3d": 2, "Pr 5d": 1, "the rest": 11}, "other_spins_edge_below_the_valence_band_top_eV": 0.72, "other_spins_edge_above_the_conduction_band_bottom_eV": 0.89, "top_and_bottom_have_opposite_spins": false}, "structure": {"cell": {"a": 5.488, "c": 12.966}, "sites": [["Pr", "6c", 0, 0, 0.2506], ["Ni", "3a", 0, 0, 0], ["Co", "3b", 0, 0, 0.5], ["O", "18f", 0.0119, 0.4432, 0.2491]], "relaxed_in": "r²SCAN+U (U = 2.4 eV on Ni and 2.3 eV on Co)", "starting_structure": "a calculated one from the Alexandria database"}, "ground_state": {"method": "r²SCAN+U", "program": "our DFT code", "energy_above_hull_meV_per_atom": 0, "magnetic_order_without_4f_moments": "ferromagnetic"}, "notes_on_the_results": {"notes": ["The remaining notes are on the crystal's structure and ground state.", "The electrons with a U may settle in several states, and this is the lowest that a search found in this cell."]}, "run_times": {"this_property": ["Our DFT code, r²SCAN+U single point with density of states (10 atoms, 7×7×7 k-mesh, 13×13×13 k-mesh for the density of states, spin-polarised): 60 s on 16 vCPUs (Intel Xeon)."]}}